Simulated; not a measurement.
{"material": "MgAg on GaN(0001)", "family": "contacts to nitride semiconductors", "design": {"semiconductor": "GaN", "face": "(0001)", "contact": "MgAg"}, "name": "MgAg on GaN(0001)", "semiconductor": "GaN", "semiconductor_face": "(0001)", "contact": "MgAg", "contact_structure": "relaxed from COD 1509456", "contact_space_group": "Pm-3m", "spin": "none, so any magnetic order is left out", "terminating_element": null, "segregated_element": null, "method": "Periodic cells of alternating semiconductor and contact, each with two interfaces and its own orientation of the contact, which takes the strain. The learned potential PET-MAD chose each cell's endings and arrangement. Our DFT code then relaxed all but the semiconductor's middle in r²SCAN (PAW, 480 eV). A barrier joins r²SCAN's Fermi level to the bulk's HSE06 band edges through the electrostatic potential in that middle, with spin–orbit coupling in the valence edge. It is the named face's, and the interface energy is the mean of that face's and the opposite one's. The interface energy is against the bulk semiconductor and the strained contact, whose strain energy is the learned potential's, at the chemical potentials given, which are in the middle of any range that is left free, and against the pure element for any added atoms. That with no reservoir has each cell at the potentials that favour it least, of those that the two crystals allow. A relaxation has settled once its forces are under 0.12 eV/Å and the next step promises under 0.03 eV, or once they are under 0.35 eV/Å and two steps have gained under 0.03 eV.", "check_against_measurements": {"summary": "This method failed its comparison with measurements on such contacts. Against published electron barriers of 13 contacts on GaN and AlN, it was 1.16 eV off (root mean square), though studies of n-type and p-type layers differ by more than that among themselves. Within one study, the difference between two contacts was 1.00 eV off, which is worse than the 0.42 eV of predicting none. AlGaN₂, BN, most compounds and interface energies are unchecked. That comparison came before the search was made to favour stoichiometric faces, and a rerun of most of its cases was still worse than predicting none. The calculated gaps of GaN and AlN are 3.15 and 5.61 eV, against a measured 3.43 (Liu et al., MRS Proceedings) and 6.02 (Physical Review B 82, 075208, 2010). So these values are this method's, and aren't known to be a real contact's.", "properties": {}}, "notes": ["on this polar face the barrier is rough, as the potential's slope in the semiconductor's middle is followed in a straight line to the face", "every interface is clean and at 0 K; the search lets the outer 3 to 4 Å of each crystal mix, which for a reactive metal can take up most or all of the contact, as that may be only 11 Å thick", "the search is short and can miss the lowest arrangement, and the barriers have no image lowering or band bending", "the k-mesh is shifted to leave out the zone's centre, so states at a band's very edge aren't sampled; a negative barrier means that the Fermi level lies in the band, and its size is rough", "VASP supplied the band edges' small steps from the k-mesh to the true extrema, and the spin–orbit shift", "in choosing the cells, any more or less N than a stoichiometric face has was priced at whichever end of the semiconductor's range of chemical potentials favours it least", "the search could add or remove outer atoms, so the element that meets the contact needn't be the one that usually ends this face"], "caution": "Some of these results are doubtful; see the notes after them.", "electron_barrier_eV": 1.37, "hole_barrier_eV": 1.78, "hse06_band_gap_eV": 3.15, "interface_energy_J_per_m2": 1.06, "interface_energy_with_no_reservoir_J_per_m2": 1.22, "values_are": "means over the cells", "cells_without_a_result": 0, "barrier_standard_error_eV": 0.19, "barrier_standard_error_is": "from the 0.27 eV by which such a contact's cells usually scatter", "chemical_potentials_against_the_elements_eV": {"Ga": -0.65, "N": -0.65, "Mg": -0.21, "Ag": -0.21}, "cells": [{"contact_face": "(110)", "contact_strains_percent": [5.6, -5.4], "area_angstrom2": 61.6, "formula": "Ag21Ga63Mg25N63", "electron_barrier_eV": 1.35, "hole_barrier_eV": 1.8, "interface_energy_J_per_m2": 1.14, "rough_electron_barrier_at_the_opposite_face_eV": 0.75, "k_mesh": [6, 2, 1], "largest_force_eV_per_angstrom": 0.113, "relaxation_settled": true, "thickest_mixed_layer_angstrom": 2.4, "contact_atoms": 46, "contact_atoms_over_3.6_angstrom_from_the_semiconductors": 28, "structure_from_the_learned_potential": {"lattice_angstrom": [[0.0, 5.523, 0.0], [-11.159, -2.761, 0.0], [-1.487, 1.986, 37.381]], "species": ["Mg", "Mg", "Mg", "Mg", "Ag", "Ag", "Ag", "Ag", "Ag", "Ag", "Mg", "Mg", "Mg", "Mg", "Mg", "N", "N", "N", "N", "N", "N", "N", "Ga", "Ga", "Ga", "Ga", "Ga", "Ga", "Ga", "N", "N", "N", "N", "N", "N", "N", "Ga", "Ga", "Ga", "Ga", "Ga", "Ga", "Ga", "N", "N", "N", "N", "N", "N", "N", "Ga", "Ga", "Ga", "Ga", "Ga", "Ga", "Ga", "N", "N", "N", "N", "N", "N", "N", "Ga", "Ga", "Ga", "Ga", "Ga", "Ga", "Ga", "N", "N", "N", "N", "N", "N", "N", "Ga", "Ga", "Ga", "Ga", "Ga", "Ga", "Ga", "N", "N", "N", "N", "N", "N", "N", "Ga", "Ga", "Ga", "Ga", "Ga", "Ga", "Ga", "N", "N", "N", "N", "N", "N", "N", "Ga", "Ga", "Ga", "Ga", "Ga", "Ga", "Ga", "Ga", "Ga", "N", "N", "N", "N", "N", "Ga", "N", "Ga", "N", "Ga", "Ga", "Ga", "N", "Ga", "N", "N", "Ga", "N", "N", "Ga", "Ga", "Mg", "Ga", "Ga", "N", "N", "Mg", "Mg", "Ag", "Mg", "Ag", "Ga", "Ag", "Ag", "Mg", "Ag", "Ag", "Mg", "Ag", "Mg", "Mg", "Mg", "Ag", "Mg", "Ag", "Mg", "Ag", "Mg", "Ag", "Mg", "Ag", "Mg", "Ag", "Mg", "Ag", "Mg", "Ag"], "cartesian_positions_angstrom": [[-9.098, 0.775, -15.092], [-0.611, 1.308, -15.027], [-3.756, 4.495, -14.938], [-6.271, 2.457, -14.938], [-0.814, 4.065, -14.914], [-3.544, 1.767, -14.887], [-8.796, -2.025, -14.5], [-6.449, -0.262, -14.536], [-2.273, 0.126, -13.012], [-10.339, -0.229, -12.978], [-2.009, 2.888, -12.69], [-10.72, 2.543, -12.654], [-4.77, 0.97, -12.229], [-7.948, 0.948, -12.159], [-6.441, 3.689, -12.135], [-6.381, -0.036, -10.852], [-4.86, 2.701, -10.834], [-7.893, 2.698, -10.781], [-3.248, 0.052, -10.784], [-9.493, 0.06, -10.75], [-1.618, 2.808, -10.691], [-11.122, -2.73, -10.672], [-11.155, -0.87, -10.114], [-1.596, 4.658, -10.101], [-4.733, -0.984, -10.068], [-3.172, 1.871, -10.042], [-8.018, -0.984, -10.026], [-9.568, 1.873, -9.996], [-6.362, 1.791, -9.944], [-4.782, -0.941, -8.134], [-11.15, -0.893, -8.138], [-1.602, 4.63, -8.133], [-7.965, -0.939, -8.106], [-3.195, 1.85, -8.109], [-9.554, 1.85, -8.076], [-6.369, 1.814, -8.051], [-1.584, 2.787, -7.484], [-0.011, 0.029, -7.477], [-3.184, 0.005, -7.466], [-9.572, 0.001, -7.454], [-6.368, -0.034, -7.44], [-4.768, 2.756, -7.432], [-7.971, 2.752, -7.421], [-9.561, -0.0, -5.513], [-6.375, -0.01, -5.508], [-7.967, 2.76, -5.495], [-3.192, 0.002, -5.52], [-4.781, 2.762, -5.501], [-0.001, 0.005, -5.524], [-1.591, 2.766, -5.528], [-0.001, 1.843, -4.867], [-7.973, -0.92, -4.856], [-9.572, 1.842, -4.864], [-4.776, -0.919, -4.857], [-6.373, 1.836, -4.858], [-1.592, 4.605, -4.87], [-3.178, 1.843, -4.866], [0.0, 1.841, -2.917], [-7.971, -0.92, -2.917], [-9.565, 1.841, -2.917], [-4.783, -0.92, -2.917], [-6.377, 1.841, -2.917], [-1.594, 4.602, -2.917], [-3.188, 1.841, -2.917], [-9.565, 0.0, -2.277], [-6.377, 0.0, -2.277], [-7.971, 2.761, -2.277], [-3.188, 0.0, -2.277], [-4.783, 2.761, -2.277], [0.0, 0.0, -2.277], [-1.594, 2.761, -2.277], [-9.565, 0.0, -0.32], [-6.377, 0.0, -0.32], [-7.971, 2.761, -0.32], [-3.188, 0.0, -0.32], [-4.783, 2.761, -0.32], [0.0, 0.0, -0.32], [-1.594, 2.761, -0.32], [0.0, 1.841, 0.32], [-7.971, -0.92, 0.32], [-9.565, 1.841, 0.32], [-4.783, -0.92, 0.32], [-6.377, 1.841, 0.32], [-1.594, 4.602, 0.32], [-3.188, 1.841, 0.32], [0.0, 1.841, 2.277], [-7.971, -0.92, 2.277], [-9.565, 1.841, 2.277], [-4.783, -0.92, 2.277], [-6.377, 1.841, 2.277], [-1.594, 4.602, 2.277], [-3.188, 1.841, 2.277], [-9.565, 0.0, 2.917], [-6.377, 0.0, 2.917], [-7.971, 2.761, 2.917], [-3.188, 0.0, 2.917], [-4.783, 2.761, 2.917], [0.0, 0.0, 2.917], [-1.594, 2.761, 2.917], [-9.572, -0.001, 4.88], [-6.378, -0.004, 4.877], [-7.975, 2.76, 4.876], [-3.188, -0.002, 4.886], [-4.784, 2.76, 4.876], [-0.003, 0.002, 4.873], [-1.595, 2.763, 4.874], [-0.008, 1.839, 5.512], [-7.975, -0.921, 5.504], [-9.572, 1.843, 5.503], [-4.786, -0.924, 5.506], [-6.38, 1.839, 5.494], [-1.587, 4.599, 5.504], [-3.186, 1.847, 5.497], [-11.162, -2.755, 8.118], [-6.393, 0.008, 8.091], [-3.184, 1.851, 7.464], [-0.023, 1.837, 7.477], [-9.579, 1.848, 7.461], [-4.783, -0.932, 7.485], [-7.977, -0.921, 7.467], [-3.167, 0.009, 8.038], [-1.58, 4.596, 7.471], [-4.785, 2.732, 8.084], [-6.376, 1.838, 7.453], [-1.602, 2.771, 8.131], [-7.974, 2.755, 8.086], [-9.58, 0.0, 8.082], [-3.16, 0.01, 9.995], [-1.622, 4.645, 10.799], [-9.64, 0.013, 10.008], [-1.642, 2.785, 10.125], [-6.426, 1.828, 10.738], [-7.973, 2.688, 10.023], [-4.781, 2.736, 10.117], [-4.752, -0.922, 10.402], [-9.548, 1.798, 10.617], [-7.989, -0.931, 10.725], [-0.013, 1.902, 10.719], [-3.196, 1.786, 10.808], [-0.012, 0.026, 10.14], [-6.314, 0.022, 10.066], [0.403, 5.575, 13.152], [-5.216, 1.135, 13.32], [-2.515, 0.384, 13.132], [-2.198, 3.146, 13.283], [-7.961, 1.871, 13.053], [0.871, 2.816, 13.092], [-7.735, -0.885, 13.575], [-0.721, 4.294, 15.45], [-6.475, 2.964, 15.484], [-3.714, 2.036, 15.568], [-6.308, 0.221, 15.733], [-3.642, -0.712, 15.525], [-9.383, -1.996, 15.574], [-0.925, 1.526, 15.552], [-9.112, 0.806, 15.538], [0.539, 5.311, 17.838], [0.571, 2.565, 17.82], [-7.837, -0.944, 17.81], [-7.817, 1.82, 17.878], [-2.25, 3.211, 17.82], [-2.264, 0.448, 17.853], [-5.002, 1.151, 17.945], [-5.052, 3.896, 17.852], [-9.231, 0.81, 20.244], [-9.17, -1.938, 20.055], [-6.453, 2.74, 20.207], [-6.487, -0.036, 20.12], [-0.81, 1.61, 20.122], [-0.863, 4.376, 20.055], [-3.668, -0.616, 20.169], [-3.624, 2.155, 20.208]]}, "structure_relaxed_in_r2scan": {"lattice_angstrom": [[0.0, 5.523, 0.0], [-11.159, -2.761, 0.0], [-1.489, 1.968, 37.402]], "species": ["Mg", "Mg", "Mg", "Mg", "Ag", "Ag", "Ag", "Ag", "Ag", "Ag", "Mg", "Mg", "Mg", "Mg", "Mg", "N", "N", "N", "N", "N", "N", "N", "Ga", "Ga", "Ga", "Ga", "Ga", "Ga", "Ga", "N", "N", "N", "N", "N", "N", "N", "Ga", "Ga", "Ga", "Ga", "Ga", "Ga", "Ga", "N", "N", "N", "N", "N", "N", "N", "Ga", "Ga", "Ga", "Ga", "Ga", "Ga", "Ga", "N", "N", "N", "N", "N", "N", "N", "Ga", "Ga", "Ga", "Ga", "Ga", "Ga", "Ga", "N", "N", "N", "N", "N", "N", "N", "Ga", "Ga", "Ga", "Ga", "Ga", "Ga", "Ga", "N", "N", "N", "N", "N", "N", "N", "Ga", "Ga", "Ga", "Ga", "Ga", "Ga", "Ga", "N", "N", "N", "N", "N", "N", "N", "Ga", "Ga", "Ga", "Ga", "Ga", "Ga", "Ga", "Ga", "Ga", "N", "N", "N", "N", "N", "Ga", "N", "Ga", "N", "Ga", "Ga", "Ga", "N", "Ga", "N", "N", "Ga", "N", "N", "Ga", "Ga", "Mg", "Ga", "Ga", "N", "N", "Mg", "Mg", "Ag", "Mg", "Ag", "Ga", "Ag", "Ag", "Mg", "Ag", "Ag", "Mg", "Ag", "Mg", "Mg", "Mg", "Ag", "Mg", "Ag", "Mg", "Ag", "Mg", "Ag", "Mg", "Ag", "Mg", "Ag", "Mg", "Ag", "Mg", "Ag"], "cartesian_positions_angstrom": [[-9.1, 0.794, -15.106], [-0.595, 1.33, -15.056], [-3.797, 4.515, -14.985], [-6.264, 2.473, -14.952], [-0.845, 4.081, -14.988], [-3.527, 1.799, -14.911], [-8.797, -2.02, -14.523], [-6.461, -0.25, -14.509], [-2.272, 0.145, -13.07], [-10.331, -0.235, -12.993], [-1.987, 2.902, -12.705], [-10.735, 2.542, -12.678], [-4.753, 0.99, -12.25], [-7.951, 0.973, -12.176], [-6.422, 3.679, -12.157], [-6.385, -0.044, -10.821], [-4.86, 2.699, -10.789], [-7.892, 2.698, -10.752], [-3.256, 0.049, -10.751], [-9.494, 0.055, -10.721], [-1.626, 2.804, -10.686], [-11.124, -2.736, -10.672], [-11.157, -0.874, -10.133], [-1.604, 4.658, -10.118], [-4.741, -0.98, -10.063], [-3.177, 1.868, -10.044], [-8.015, -0.984, -10.032], [-9.571, 1.87, -10.006], [-6.365, 1.782, -9.945], [-4.787, -0.942, -8.112], [-11.154, -0.898, -8.132], [-1.603, 4.626, -8.124], [-7.968, -0.942, -8.092], [-3.196, 1.848, -8.092], [-9.556, 1.848, -8.066], [-6.373, 1.81, -8.037], [-1.585, 2.784, -7.493], [-0.013, 0.025, -7.486], [-3.186, 0.002, -7.473], [-9.574, -0.002, -7.464], [-6.374, -0.037, -7.439], [-4.771, 2.752, -7.435], [-7.974, 2.749, -7.425], [-9.564, -0.002, -5.508], [-6.376, -0.01, -5.497], [-7.969, 2.758, -5.488], [-3.192, -0.0, -5.515], [-4.781, 2.76, -5.494], [-0.003, 0.005, -5.519], [-1.593, 2.766, -5.523], [-0.004, 1.842, -4.874], [-7.975, -0.922, -4.861], [-9.575, 1.84, -4.871], [-4.777, -0.922, -4.862], [-6.374, 1.835, -4.862], [-1.593, 4.603, -4.876], [-3.179, 1.84, -4.872], [0.0, 1.841, -2.917], [-7.971, -0.92, -2.917], [-9.565, 1.841, -2.917], [-4.783, -0.92, -2.917], [-6.377, 1.841, -2.917], [-1.594, 4.602, -2.917], [-3.188, 1.841, -2.917], [-9.565, 0.0, -2.277], [-6.377, 0.0, -2.277], [-7.971, 2.761, -2.277], [-3.188, 0.0, -2.277], [-4.783, 2.761, -2.277], [0.0, 0.0, -2.277], [-1.594, 2.761, -2.277], [-9.565, 0.0, -0.32], [-6.377, 0.0, -0.32], [-7.971, 2.761, -0.32], [-3.188, 0.0, -0.32], [-4.783, 2.761, -0.32], [0.0, 0.0, -0.32], [-1.594, 2.761, -0.32], [0.0, 1.841, 0.32], [-7.971, -0.92, 0.32], [-9.565, 1.841, 0.32], [-4.783, -0.92, 0.32], [-6.377, 1.841, 0.32], [-1.594, 4.602, 0.32], [-3.188, 1.841, 0.32], [0.0, 1.841, 2.277], [-7.971, -0.92, 2.277], [-9.565, 1.841, 2.277], [-4.783, -0.92, 2.277], [-6.377, 1.841, 2.277], [-1.594, 4.602, 2.277], [-3.188, 1.841, 2.277], [-9.565, 0.0, 2.917], [-6.377, 0.0, 2.917], [-7.971, 2.761, 2.917], [-3.188, 0.0, 2.917], [-4.783, 2.761, 2.917], [0.0, 0.0, 2.917], [-1.594, 2.761, 2.917], [-9.567, 0.001, 4.869], [-6.375, -0.0, 4.866], [-7.969, 2.763, 4.865], [-3.186, 0.003, 4.874], [-4.78, 2.764, 4.864], [0.0, 0.006, 4.861], [-1.592, 2.765, 4.863], [-0.004, 1.842, 5.518], [-7.971, -0.919, 5.515], [-9.568, 1.847, 5.509], [-4.783, -0.922, 5.515], [-6.374, 1.842, 5.506], [-1.584, 4.602, 5.511], [-3.184, 1.851, 5.506], [-11.152, -2.749, 8.128], [-6.384, 0.012, 8.109], [-3.18, 1.86, 7.456], [-0.017, 1.844, 7.465], [-9.572, 1.855, 7.448], [-4.777, -0.926, 7.47], [-7.97, -0.916, 7.461], [-3.161, 0.017, 8.054], [-1.574, 4.604, 7.46], [-4.781, 2.741, 8.109], [-6.367, 1.842, 7.449], [-1.595, 2.776, 8.141], [-7.968, 2.755, 8.106], [-9.576, 0.011, 8.096], [-3.148, 0.028, 9.991], [-1.607, 4.651, 10.8], [-9.628, 0.034, 10.004], [-1.622, 2.791, 10.108], [-6.412, 1.832, 10.782], [-7.96, 2.69, 10.021], [-4.772, 2.755, 10.103], [-4.737, -0.903, 10.436], [-9.538, 1.817, 10.665], [-7.99, -0.93, 10.705], [0.009, 1.903, 10.724], [-3.186, 1.814, 10.825], [-0.004, 0.036, 10.11], [-6.31, 0.024, 10.06], [0.377, 5.463, 13.165], [-5.213, 1.097, 13.289], [-2.507, 0.413, 13.115], [-2.173, 3.181, 13.252], [-7.955, 1.845, 13.088], [0.801, 2.702, 13.134], [-7.819, -0.92, 13.602], [-0.762, 4.318, 15.512], [-6.49, 2.95, 15.48], [-3.715, 2.043, 15.569], [-6.312, 0.211, 15.708], [-3.648, -0.708, 15.484], [-9.394, -2.051, 15.595], [-0.904, 1.554, 15.528], [-9.155, 0.769, 15.541], [0.524, 5.306, 17.869], [0.575, 2.557, 17.811], [-7.844, -0.953, 17.809], [-7.846, 1.816, 17.881], [-2.255, 3.21, 17.816], [-2.276, 0.452, 17.841], [-5.014, 1.171, 17.93], [-5.039, 3.911, 17.818], [-9.247, 0.808, 20.258], [-9.164, -1.941, 20.081], [-6.441, 2.759, 20.182], [-6.501, -0.026, 20.093], [-0.791, 1.622, 20.121], [-0.911, 4.392, 20.073], [-3.702, -0.613, 20.14], [-3.615, 2.167, 20.205]]}}, {"contact_face": "(111)", "contact_strains_percent": [4.3, 4.3], "area_angstrom2": 61.6, "formula": "Ag18Ga62Mg23N63", "electron_barrier_eV": 1.39, "hole_barrier_eV": 1.76, "interface_energy_J_per_m2": 0.98, "rough_electron_barrier_at_the_opposite_face_eV": 0.11, "k_mesh": [4, 4, 1], "largest_force_eV_per_angstrom": 0.095, "relaxation_settled": true, "thickest_mixed_layer_angstrom": 2.4, "contact_atoms": 41, "contact_atoms_over_3.6_angstrom_from_the_semiconductors": 23, "structure_from_the_learned_potential": {"lattice_angstrom": [[-1.594, 8.284, 0.0], [-6.377, -5.523, 0.0], [-1.933, 1.753, 36.383]], "species": ["Ag", "Ag", "Mg", "Mg", "Ag", "Ag", "Ag", "Ag", "Mg", "Mg", "Mg", "Mg", "Mg", "N", "N", "N", "N", "N", "N", "N", "Ga", "Ga", "Ga", "Ga", "Ga", "Ga", "Ga", "N", "N", "N", "N", "N", "N", "N", "Ga", "Ga", "Ga", "Ga", "Ga", "Ga", "Ga", "N", "N", "N", "N", "N", "N", "N", "Ga", "Ga", "Ga", "Ga", "Ga", "Ga", "Ga", "N", "N", "N", "N", "N", "N", "N", "Ga", "Ga", "Ga", "Ga", "Ga", "Ga", "Ga", "N", "N", "N", "N", "N", "N", "N", "Ga", "Ga", "Ga", "Ga", "Ga", "Ga", "Ga", "N", "N", "N", "N", "N", "N", "N", "Ga", "Ga", "Ga", "Ga", "Ga", "Ga", "Ga", "N", "N", "N", "N", "N", "N", "N", "Ga", "Ga", "Ga", "Ga", "Ga", "Ga", "Ga", "Ga", "Ga", "N", "N", "N", "Ga", "N", "N", "Ga", "N", "N", "Ga", "Ga", "Ga", "Ga", "N", "N", "N", "N", "Ga", "Ga", "Ga", "N", "Mg", "Mg", "N", "Ga", "N", "Mg", "Mg", "Ga", "Ag", "Ag", "Ag", "Mg", "Mg", "Mg", "Ag", "Ag", "Ag", "Mg", "Mg", "Mg", "Ag", "Ag", "Ag", "Mg", "Mg", "Mg", "Ag", "Ag", "Ag", "Mg", "Mg", "Mg"], "cartesian_positions_angstrom": [[-1.71, 2.947, -15.516], [-3.368, -1.771, -15.202], [-2.343, 5.571, -14.686], [-5.443, -3.563, -14.746], [-3.754, 1.019, -14.711], [-6.573, 1.897, -14.383], [-4.362, 3.709, -13.969], [-6.066, -0.942, -13.667], [-1.801, 2.752, -12.798], [-3.234, -1.876, -12.274], [-4.75, 1.017, -12.12], [-1.521, 6.482, -12.029], [-6.39, 3.634, -12.033], [-3.281, -0.034, -10.84], [-4.698, -2.832, -10.82], [-3.163, 5.639, -10.83], [-7.9, 2.74, -10.756], [-1.608, 2.75, -10.751], [-4.826, 2.717, -10.743], [-6.382, 0.067, -10.755], [-6.392, -3.662, -10.085], [-1.625, -0.817, -10.058], [-4.672, 4.584, -10.052], [-4.846, -0.986, -10.066], [-3.172, 1.834, -10.058], [-1.598, 4.58, -10.087], [-6.365, 1.839, -9.869], [-6.369, -3.677, -8.139], [-1.6, -0.892, -8.124], [-4.75, 4.598, -8.119], [-3.188, 1.832, -8.121], [-4.796, -0.939, -8.127], [-1.596, 4.605, -8.139], [-6.374, 1.842, -7.992], [-4.769, -2.775, -7.47], [-3.173, 5.542, -7.466], [-1.59, 2.763, -7.471], [-3.207, -0.004, -7.461], [-4.755, 2.77, -7.426], [-0.016, 0.023, -7.433], [-6.381, -0.027, -7.433], [-4.778, -2.766, -5.526], [-6.377, -0.009, -5.501], [-3.194, -0.002, -5.52], [-4.773, 2.765, -5.497], [-0.006, 0.007, -5.501], [-1.592, 2.762, -5.527], [-3.184, 5.529, -5.524], [-6.374, -3.675, -4.86], [-1.597, 4.6, -4.86], [-4.781, -0.926, -4.86], [-6.376, 1.841, -4.863], [-1.597, -0.918, -4.86], [-3.182, 1.838, -4.86], [-4.776, 4.608, -4.861], [-6.377, -3.682, -2.917], [-1.594, 4.602, -2.917], [-4.783, -0.92, -2.917], [-6.377, 1.841, -2.917], [-1.594, -0.92, -2.917], [-3.188, 1.841, -2.917], [-4.783, 4.602, -2.917], [-4.783, -2.761, -2.277], [-6.377, 0.0, -2.277], [-3.188, 0.0, -2.277], [-4.783, 2.761, -2.277], [0.0, 0.0, -2.277], [-1.594, 2.761, -2.277], [-3.188, 5.522, -2.277], [-4.783, -2.761, -0.32], [-6.377, 0.0, -0.32], [-3.188, 0.0, -0.32], [-4.783, 2.761, -0.32], [0.0, 0.0, -0.32], [-1.594, 2.761, -0.32], [-3.188, 5.522, -0.32], [-6.377, -3.682, 0.32], [-1.594, 4.602, 0.32], [-4.783, -0.92, 0.32], [-6.377, 1.841, 0.32], [-1.594, -0.92, 0.32], [-3.188, 1.841, 0.32], [-4.783, 4.602, 0.32], [-6.377, -3.682, 2.277], [-1.594, 4.602, 2.277], [-4.783, -0.92, 2.277], [-6.377, 1.841, 2.277], [-1.594, -0.92, 2.277], [-3.188, 1.841, 2.277], [-4.783, 4.602, 2.277], [-4.783, -2.761, 2.917], [-6.377, 0.0, 2.917], [-3.188, 0.0, 2.917], [-4.783, 2.761, 2.917], [0.0, 0.0, 2.917], [-1.594, 2.761, 2.917], [-3.188, 5.522, 2.917], [-4.784, -2.764, 4.876], [-6.377, 0.0, 4.876], [-3.184, -0.006, 4.873], [-4.785, 2.762, 4.876], [-0.011, -0.001, 4.874], [-1.596, 2.762, 4.876], [-3.192, 5.528, 4.876], [-6.377, -3.686, 5.501], [-1.601, 4.606, 5.496], [-4.777, -0.92, 5.505], [-6.386, 1.848, 5.495], [-1.596, -0.921, 5.524], [-3.191, 1.831, 5.501], [-4.78, 4.606, 5.505], [-6.371, 0.011, 8.05], [-0.011, 0.003, 8.122], [-6.395, 1.859, 7.452], [-4.776, -0.92, 7.46], [-3.194, 1.823, 7.454], [-3.188, 5.519, 8.114], [-6.376, -3.692, 7.465], [-4.774, 4.609, 7.474], [-4.786, -2.753, 8.091], [-1.594, -0.929, 7.502], [-1.606, 4.609, 7.459], [-4.783, 2.751, 8.065], [-1.605, 2.757, 8.057], [-3.192, -0.002, 8.166], [-4.874, 4.522, 10.614], [-4.785, -2.806, 10.045], [-1.558, 2.806, 9.988], [-4.826, 2.75, 10.002], [-3.15, -0.026, 10.082], [-1.486, 4.588, 10.581], [-1.673, -0.917, 10.765], [-6.394, -3.59, 10.626], [-3.194, 5.468, 10.227], [-3.172, 1.851, 10.753], [-4.792, -0.914, 10.753], [-0.04, 0.021, 10.191], [-6.369, 1.851, 10.634], [-6.408, 0.071, 9.975], [-3.136, 5.04, 12.768], [-0.108, 0.387, 12.95], [-6.493, 0.514, 12.972], [-0.722, 3.373, 13.056], [-5.19, 2.966, 13.048], [-2.593, -0.757, 13.425], [-4.568, -2.821, 14.035], [-2.932, 1.905, 14.373], [-1.849, 6.471, 14.98], [-5.121, -0.161, 15.043], [-3.817, 4.479, 15.356], [-0.518, 1.044, 15.632], [-5.808, 2.665, 15.992], [-0.965, 3.806, 16.167], [-2.716, -0.74, 16.3], [-3.08, 2.109, 17.299], [-4.737, -2.761, 16.926], [-1.537, 6.975, 17.53], [-0.49, 1.318, 18.5], [-3.586, 4.946, 18.063], [-5.247, 0.218, 18.048], [-5.661, 3.07, 18.82], [-1.039, 4.123, 18.972], [-2.524, -0.577, 19.026], [-3.232, 1.938, 20.244], [-4.642, -2.463, 19.716], [-1.4, 6.788, 20.144]]}, "structure_relaxed_in_r2scan": {"lattice_angstrom": [[-1.594, 8.284, 0.0], [-6.377, -5.523, 0.0], [-2.074, 1.733, 36.464]], "species": ["Ag", "Ag", "Mg", "Mg", "Ag", "Ag", "Ag", "Ag", "Mg", "Mg", "Mg", "Mg", "Mg", "N", "N", "N", "N", "N", "N", "N", "Ga", "Ga", "Ga", "Ga", "Ga", "Ga", "Ga", "N", "N", "N", "N", "N", "N", "N", "Ga", "Ga", "Ga", "Ga", "Ga", "Ga", "Ga", "N", "N", "N", "N", "N", "N", "N", "Ga", "Ga", "Ga", "Ga", "Ga", "Ga", "Ga", "N", "N", "N", "N", "N", "N", "N", "Ga", "Ga", "Ga", "Ga", "Ga", "Ga", "Ga", "N", "N", "N", "N", "N", "N", "N", "Ga", "Ga", "Ga", "Ga", "Ga", "Ga", "Ga", "N", "N", "N", "N", "N", "N", "N", "Ga", "Ga", "Ga", "Ga", "Ga", "Ga", "Ga", "N", "N", "N", "N", "N", "N", "N", "Ga", "Ga", "Ga", "Ga", "Ga", "Ga", "Ga", "Ga", "Ga", "N", "N", "N", "Ga", "N", "N", "Ga", "N", "N", "Ga", "Ga", "Ga", "Ga", "N", "N", "N", "N", "Ga", "Ga", "Ga", "N", "Mg", "Mg", "N", "Ga", "N", "Mg", "Mg", "Ga", "Ag", "Ag", "Ag", "Mg", "Mg", "Mg", "Ag", "Ag", "Ag", "Mg", "Mg", "Mg", "Ag", "Ag", "Ag", "Mg", "Mg", "Mg", "Ag", "Ag", "Ag", "Mg", "Mg", "Mg"], "cartesian_positions_angstrom": [[-1.659, 2.938, -15.563], [-3.336, -1.768, -15.135], [-2.294, 5.574, -14.76], [-5.413, -3.555, -14.757], [-3.718, 1.035, -14.773], [-6.548, 1.917, -14.42], [-4.31, 3.705, -13.942], [-6.065, -0.899, -13.794], [-1.739, 2.803, -12.823], [-3.251, -1.891, -12.27], [-4.727, 1.023, -12.174], [-1.519, 6.451, -12.074], [-6.405, 3.634, -12.058], [-3.288, -0.035, -10.826], [-4.697, -2.831, -10.79], [-3.17, 5.635, -10.806], [-7.905, 2.739, -10.743], [-1.608, 2.754, -10.75], [-4.831, 2.719, -10.726], [-6.389, 0.066, -10.727], [-6.394, -3.661, -10.09], [-1.625, -0.822, -10.065], [-4.681, 4.58, -10.046], [-4.852, -0.978, -10.066], [-3.176, 1.835, -10.073], [-1.604, 4.583, -10.089], [-6.37, 1.836, -9.882], [-6.373, -3.677, -8.13], [-1.602, -0.893, -8.116], [-4.754, 4.596, -8.105], [-3.19, 1.831, -8.12], [-4.799, -0.938, -8.116], [-1.601, 4.603, -8.128], [-6.378, 1.842, -7.991], [-4.773, -2.775, -7.472], [-3.177, 5.542, -7.468], [-1.594, 2.761, -7.473], [-3.207, -0.004, -7.464], [-4.758, 2.765, -7.431], [-0.017, 0.021, -7.438], [-6.385, -0.025, -7.438], [-4.779, -2.767, -5.522], [-6.379, -0.009, -5.5], [-3.195, -0.002, -5.518], [-4.774, 2.763, -5.496], [-0.006, 0.007, -5.5], [-1.594, 2.761, -5.523], [-3.185, 5.53, -5.52], [-6.376, -3.676, -4.862], [-1.599, 4.6, -4.862], [-4.783, -0.927, -4.862], [-6.378, 1.84, -4.865], [-1.599, -0.917, -4.862], [-3.184, 1.838, -4.861], [-4.778, 4.606, -4.863], [-6.377, -3.682, -2.917], [-1.594, 4.602, -2.917], [-4.783, -0.92, -2.917], [-6.377, 1.841, -2.917], [-1.594, -0.92, -2.917], [-3.188, 1.841, -2.917], [-4.783, 4.602, -2.917], [-4.783, -2.761, -2.277], [-6.377, 0.0, -2.277], [-3.188, 0.0, -2.277], [-4.783, 2.761, -2.277], [0.0, 0.0, -2.277], [-1.594, 2.761, -2.277], [-3.188, 5.522, -2.277], [-4.783, -2.761, -0.32], [-6.377, 0.0, -0.32], [-3.188, 0.0, -0.32], [-4.783, 2.761, -0.32], [0.0, 0.0, -0.32], [-1.594, 2.761, -0.32], [-3.188, 5.522, -0.32], [-6.377, -3.682, 0.32], [-1.594, 4.602, 0.32], [-4.783, -0.92, 0.32], [-6.377, 1.841, 0.32], [-1.594, -0.92, 0.32], [-3.188, 1.841, 0.32], [-4.783, 4.602, 0.32], [-6.377, -3.682, 2.277], [-1.594, 4.602, 2.277], [-4.783, -0.92, 2.277], [-6.377, 1.841, 2.277], [-1.594, -0.92, 2.277], [-3.188, 1.841, 2.277], [-4.783, 4.602, 2.277], [-4.783, -2.761, 2.917], [-6.377, 0.0, 2.917], [-3.188, 0.0, 2.917], [-4.783, 2.761, 2.917], [0.0, 0.0, 2.917], [-1.594, 2.761, 2.917], [-3.188, 5.522, 2.917], [-4.787, -2.767, 4.87], [-6.383, -0.004, 4.865], [-3.188, -0.012, 4.866], [-4.789, 2.76, 4.866], [-0.014, -0.006, 4.863], [-1.598, 2.76, 4.867], [-3.193, 5.522, 4.862], [-6.382, -3.692, 5.506], [-1.606, 4.603, 5.507], [-4.788, -0.921, 5.512], [-6.39, 1.84, 5.497], [-1.598, -0.931, 5.525], [-3.194, 1.828, 5.5], [-4.78, 4.603, 5.509], [-6.393, 0.007, 8.088], [-0.01, -0.016, 8.12], [-6.402, 1.843, 7.438], [-4.796, -0.919, 7.456], [-3.2, 1.819, 7.436], [-3.196, 5.509, 8.149], [-6.388, -3.703, 7.459], [-4.776, 4.606, 7.464], [-4.79, -2.761, 8.08], [-1.592, -0.946, 7.488], [-1.618, 4.605, 7.458], [-4.795, 2.743, 8.061], [-1.619, 2.755, 8.064], [-3.189, -0.013, 8.146], [-4.909, 4.503, 10.624], [-4.8, -2.807, 10.014], [-1.581, 2.795, 9.984], [-4.838, 2.74, 9.972], [-3.141, -0.04, 10.041], [-1.508, 4.56, 10.672], [-1.656, -0.895, 10.77], [-6.403, -3.622, 10.538], [-3.214, 5.47, 10.232], [-3.2, 1.828, 10.71], [-4.8, -0.913, 10.687], [-0.019, -0.013, 10.148], [-6.351, 1.833, 10.677], [-6.45, 0.062, 10.01], [-3.289, 5.104, 12.689], [-0.215, 0.885, 13.068], [-5.211, 0.555, 13.131], [-0.75, 3.894, 13.204], [-5.342, 3.184, 13.098], [-2.464, -0.614, 13.407], [-4.574, -2.522, 14.133], [-2.948, 2.064, 14.394], [-1.399, 6.521, 14.5], [-5.208, -0.066, 15.622], [-3.734, 4.75, 15.351], [-0.456, 1.063, 15.734], [-5.663, 2.782, 16.032], [-1.008, 3.827, 16.222], [-2.532, -0.803, 16.233], [-3.032, 1.976, 17.345], [-4.691, -2.748, 17.018], [-1.48, 6.715, 17.293], [-0.51, 1.154, 18.571], [-3.62, 4.792, 18.109], [-5.225, 0.2, 18.354], [-5.749, 3.007, 18.846], [-1.051, 3.949, 19.011], [-2.491, -0.786, 19.005], [-3.27, 1.873, 20.291], [-4.707, -2.563, 19.819], [-1.45, 6.681, 20.042]]}}], "notes_on_the_results": {"notes": ["in all of its cells the two crystals have mixed, so the interface isn't abrupt: the barrier there is that of the mixed layer found, and not of the contact's own crystal and face, and the interface energy includes the heat of that reaction, as far as this thin cell and short search let it go", "the search could add or remove atoms at the chemical potentials given, as if from a reservoir, and the interface energy includes what that gained; had the two crystals been their only source, with pure elements left over, the same cells would give 1.22 J/m², or less if those elements reacted in turn"]}, "run_times": ["structure search with the learned potential PET-MAD, 2 runs (166 to 172 atoms): 545 to 753 s each on 16 vCPUs (AMD EPYC, Intel Xeon).", "r²SCAN relaxation in our DFT code, 2 runs (166 to 172 atoms): 360 to 620 s each on 16 vCPUs (Intel Xeon).", "r²SCAN single point in our DFT code (172 atoms): 1,498 s on 16 vCPUs (Intel Xeon).", "r²SCAN single point in our DFT code (166 atoms): 351 s on 16 vCPUs (Intel Xeon)."]}